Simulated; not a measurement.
{"formula": "Ba2In3Ga4Sn", "space_group": "P-4m2", "property": "orbital make-up of the electronic states", "method": {"name": "r²SCAN, with Löwdin's projections of the states", "program": "our DFT code", "known_error": "In our tests on 61 crystals, our DFT code and VASP agreed within 0.05 eV on a centre and 1 point on a share nine times in ten, but another choice of orbitals often changes a share by 10 to 60% of itself, and typically moves a centre by 0.1 eV, or by 0.3 for an early metal's d and 0.7 for a metal's p."}, "notes": ["Our DFT code projects the states on free atoms' orbitals, made orthogonal by Löwdin's method, and our own script averages over energy, so counts and shares are approximate.", "A shell's centre is the mean energy of the middle 80% of its filled states, over all its element's atoms, and its marks are the means around their 10% and 90% points. Its count includes its share of the bonds, so a formally empty shell has one too.", "Energies are from the Fermi level, and states are counted down to −17 eV. A shell may have gaps between its marks, so its centre is a mean and needn't be a level. Weight in a distant band can pull a mark far out, and the centre too.", "Densities of states are of both spins, and are converged to about 5%, except beside narrow peaks and in dips. Those at the Fermi level are averaged over about 0.1 eV, so beside a steep edge they take in its tail.", "The rest of the states lies in shells that aren't named, such as most elements' outer s, or in no orbital, as between the atoms. Most metals' empty p shells aren't projected on, so their neighbours' counts and shares take in part of that weight.", "The empty d shell of Ba is projected on for the shares, and not for the counts.", "The d shell of Ba is wide enough to take in part of the neighbours' states, so its weight at the Fermi level can be too high.", "These states are calculated without spin–orbit coupling, which would split Ba 5p, In 5p and Sn 5p.", "The remaining notes are on the crystal's structure and ground state.", "r²SCAN puts grey tin, the reference for Sn, about 0.1 eV per atom too far below white tin, the metal (against the real difference in Mehl et al., arXiv:2010.07168). So a metal's formation energy can be about 0.1 eV too high for each Sn atom, as our fit to measured intermetallics also finds, with a wide scatter. That changes its energy above the hull only where elemental Sn is a competing phase."], "values": {"filled_shells": {"Ba 5p": {"electrons_per_atom": 5.9, "centre_eV": -14.18, "lower_mark_eV": -14.3, "upper_mark_eV": -13.6}, "In 5s": {"electrons_per_atom": 1.1, "centre_eV": -5.89, "lower_mark_eV": -9.0, "upper_mark_eV": -2.3}, "In 5p": {"electrons_per_atom": 2.2, "centre_eV": -3.24, "lower_mark_eV": -8.6, "upper_mark_eV": -0.7}, "Ga 4s": {"electrons_per_atom": 1.2, "centre_eV": -6.31, "lower_mark_eV": -9.2, "upper_mark_eV": -2.4}, "Ga 4p": {"electrons_per_atom": 2.3, "centre_eV": -3.04, "lower_mark_eV": -8.1, "upper_mark_eV": -0.7}, "Sn 5s": {"electrons_per_atom": 1.4, "centre_eV": -7.19, "lower_mark_eV": -9.8, "upper_mark_eV": -2.1}, "Sn 5p": {"electrons_per_atom": 2.6, "centre_eV": -3.24, "lower_mark_eV": -7.7, "upper_mark_eV": -0.9}}, "states_at_the_fermi_level_per_eV_per_atom": 0.28, "mean_states_per_eV_per_atom_in_ranges_from_the_fermi_level": {"−1.5 to 0 eV": 0.38, "−0.3 to 0 eV": 0.31, "0 to 0.3 eV": 0.27, "0 to 1.5 eV": 0.44}, "shares_at_the_fermi_level_percent": {"Ga 4p": 37, "In 5p": 23, "Ba 5d": 14, "Sn 5p": 8, "Ga 4s": 8, "In 5s": 3, "Sn 5s": 3, "the rest": 4}, "states_at_the_fermi_level_per_eV_per_atom_of_its_element": {"Ba 5d": 0.19, "In 5s": 0.029, "In 5p": 0.21, "Ga 4s": 0.055, "Ga 4p": 0.26, "Sn 5s": 0.086, "Sn 5p": 0.23}}, "structure": {"cell": {"a": 4.876, "c": 11.177}, "sites": [["Ba", "2g", 0, 0.5, 0.2568], ["In", "1a", 0, 0, 0], ["In", "2g", 0, 0.5, 0.6249], ["Ga", "1c", 0.5, 0.5, 0.5], ["Ga", "1d", 0, 0, 0.5], ["Ga", "2g", 0, 0.5, 0.8678], ["Sn", "1b", 0.5, 0.5, 0]], "relaxed_in": "r²SCAN", "starting_structure": "a calculated one from the Alexandria database"}, "ground_state": {"method": "r²SCAN", "program": "our DFT code", "energy_above_hull_meV_per_atom": 29, "magnetic_order": "none"}, "notes_on_the_results": {"notes": ["Within 1.5 eV of the Fermi level the density of states, per eV and atom and averaged over about 0.1 eV, is highest (0.66) at +1.10 eV. Within 1.5 eV of the Fermi level it is lowest (0.22) at −0.45 eV."]}, "run_times": {"this_property": ["Our DFT code, r²SCAN single point with density of states, 2 runs (10 atoms, 196 k-points, 1,176-point k-mesh for the density of states): 45 to 46 s each on 16 vCPUs (AMD EPYC).", "Of these, the runs added for the analysis of the shells (methods run: r²SCAN) used 12 vCPU-minutes.", "Of these, the runs added for the analysis of the Fermi level (methods run: r²SCAN) used 12 vCPU-minutes.", "A calculation may also rest on runs that weren't added for it."]}}